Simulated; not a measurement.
{"formula": "CrNb2S6", "space_group": "C2/m", "property": "band gap", "method": {"name": "HSE06, without phonons or spin–orbit coupling", "program": "dft", "known_error": "In our tests HSE06 left no gap in two magnets that are measured to have one of about 1 eV or more."}, "notes": ["The calculation keeps the crystal's symmetry, so it could miss a gap that needs orbitals or charges to order, or atoms to pair.", "The remaining notes are on the crystal's structure and ground state.", "Without a U, r²SCAN+rVV10 can turn an insulating sulfide or selenide with moments into a metal, as r²SCAN did GaV₄S₈ in our tests, though most such metals had no gap in HSE06 either.", "r²SCAN+rVV10 can give a metal moments that are too large, or that the real one lacks, and can choose the wrong order."], "caution": "The crystal's structure or ground state is in some doubt; see the notes after the results.", "structure": {"cell": {"a": 15.398, "b": 3.391, "c": 7.18, "beta": 107.96}, "sites": [["Cr", "2a", 0, 0, 0], ["Nb", "4i", 0.3429, 0, 0.6737], ["S", "4i", 0.1631, 0, 0.0827], ["S", "4i", 0.1685, 0, 0.5831], ["S", "4i", 0.4953, 0, 0.2339]], "relaxed_in": "r²SCAN+rVV10", "starting_structure": "a calculated one from the Alexandria database"}, "values": {"band_gap_eV": 0.0}, "ground_state": {"method": "r²SCAN+rVV10", "program": "dft", "energy_above_hull_meV_per_atom": 52, "band_gap_eV": 0.0, "magnetic_order": "ferromagnetic", "kind_of_order_is_decided_in_this_method": false}, "notes_on_the_results": {"notes": ["Neither spin has a gap at the Fermi level in HSE06.", "The remaining notes are on the crystal's structure and ground state.", "The magnetic order is undecided, since the lowest states are too close to rank with confidence."]}, "run_times": {"this_property": ["HSE06 single point with band energies, 2 runs (9 atoms, 96 k-points, bands at 12 k-points, spin-polarised): 67 to 85 min each on 16 vCPUs (AMD EPYC).", "PBEsol+U single point, 6 runs (9 atoms, 15 k-points, spin-polarised): 6 to 9 s each on 4 vCPUs (AMD EPYC), summing to 44 s.", "PBEsol+U search for the lowest filling of the orbitals (9 atoms, 15 k-points, spin-polarised, light settings): 59 s on 4 vCPUs (AMD EPYC).", "Together these used 41 vCPU-hours."]}}